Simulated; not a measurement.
{"formula": "K2Ga2Sb2O7", "space_group": "P-3m1", "property": "effective masses", "method": {"name": "r²SCAN without spin–orbit coupling or phonons, as the bare bands' conductivity masses, averaged over each edge's carriers at 300 K", "program": "The DFT code and BoltzTraP2 26.3.1", "known_error": "In our tests against HSE06 with spin–orbit coupling, r²SCAN's mean masses were 8% off for the electrons of 12 semiconductors and 13% off for the holes of nine, which were mostly too light."}, "notes": ["A carrier's mass is the harmonic mean over directions.", "The distance to the next band is the least at one k-point, among the states within 0.1 eV of the edge.", "The remaining notes are on the crystal's structure and ground state.", "The gap in r²SCAN is typically 20 to 30% too narrow, by our tests."], "structure": {"cell": {"a": 5.744, "c": 8.241}, "sites": [["K", "2d", "1/3", "2/3", 0.4097], ["Ga", "2c", 0, 0, 0.2169], ["Sb", "2d", "1/3", "2/3", 0.8365], ["O", "1a", 0, 0, 0], ["O", "6i", 0.1725, 0.8275, 0.7011]], "relaxed_in": "r²SCAN", "starting_structure": "a calculated one, made by putting other elements into a structure from the Materials Project or the Crystallography Open Database and relaxing it with the learned potential PET-OMat"}, "values": {"electron_mass_mₑ": 0.81, "electron_masses_by_direction_mₑ": {"in the ab plane": 0.7, "along c": 1.2}, "electron_density_of_states_mass_mₑ": 1.3, "effective_density_of_conduction_states_at_300_K_per_cm3": 3.6e+19, "conduction_bottom_at": "K", "distance_to_the_next_conduction_band_eV": 1.11, "hole_mass_mₑ": 2.7, "hole_masses_by_direction_mₑ": {"in the ab plane": 6.8, "along c": 1.2}, "hole_density_of_states_mass_mₑ": 4.0, "effective_density_of_valence_states_at_300_K_per_cm3": 2e+20, "valence_top_at": "Γ", "distance_to_the_next_valence_band_eV": 0.24}, "ground_state": {"method": "r²SCAN", "program": "dft", "energy_above_hull_meV_per_atom": 0, "magnetic_order": "none"}, "run_times": {"this_property": ["r²SCAN single point with band energies (13 atoms, 48 k-points, bands at 32 k-points): 10 s on 4 vCPUs (Intel Xeon).", "r²SCAN single point with band energies, 4 runs (13 atoms, 48 k-points): from 9 s (bands at 138 k-points) to 31 s (bands at 320 k-points) on 16 vCPUs, summing to 64 s.", "BoltzTraP2, band interpolation and Boltzmann transport (13 atoms, 5 bands, 333 irreducible k-points): 6 s on 4 vCPUs (Intel Xeon).", "Together these used 18 vCPU-minutes."]}}